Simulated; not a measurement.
{"subject": "Diffusion of Ag along the coincidence interface of Ru(0001) with N-terminated TiN(111)", "series": ["Solutes and the host's own atoms diffusing along the coincidence interface of Ru(0001) with N-terminated TiN(111), in which the moving element changes", "Diffusion of Ag along interfaces of Ru (hcp), in which the liner or cap changes"], "method": "Plane-wave PAW r²SCAN, at a cutoff of 510 eV, with no spin–orbit coupling, zero-point energy, tunnelling or entropy. The periodic cell has 187 sites and one defect, 10.8 Å from its images. Its size is fixed, as are the atoms at its second interface, 12.3 Å away through the Ru and 8.9 Å on the other side. The perfect crystal's cell has 96 sites, and meshes that are about as dense. A learned potential proposed the defect's forms and the hops between them, some of several atoms at once, from 4.5 Å into the Ru, where heights are negative, to 1.0 Å beyond the interface. The guest wasn't tried on the sites of the TiN or inside that, where it may lie lower. An optimiser of ours then relaxed on r²SCAN's forces the forms that might be lowest, and the forms and saddles of the lowest routes, aiming at 0.03 eV/Å, on 4 k-points and with a Gaussian smearing of 0.25 eV. Those runs had no spin. It passed by those of the host's hops that the potential, corrected by the case's DFT results, put about 0.3 eV or more under their route's top. Hops in which atoms pass from site to site in a ring round the cell were left out. Each relaxed hop was traced from end to end, in steps that move no atom by more than about 1 Å, so a short one may have no points but its ends and its top. No frequencies were calculated. Each energy is a single point on 27 k-points, with a search for lower electronic states, extrapolated from a smearing of 0.15 eV. There the program solves a few k-points and interpolates to the rest, and the search's trials take a coarser mesh. The other methods are such single points on r²SCAN's deciding structures, on 27 k-points, scaled to their own volume of Ru: PBEsol (480 eV, lengths × 0.9954) and RPBE (480 eV, lengths × 1.0116). Lengths, charges and moments are r²SCAN's. A route is a chain of hops that carries Ag on without end, at least partly along the named direction, and its migration barrier is its highest point over that defect's lowest form. A guest and its vacancy or extra atom travel together, within about half the cell's width, so routes on which they part are left out. Each activation energy counts from the lowest state in its own cell, so where the interface binds the mover it can have a higher one than the crystal and still carry more. An activation energy adds the cost of forming that defect from the lowest state of Ag in the same cell, with the host's atoms taken from or given to the perfect crystal.", "known_errors": "In random cases without a gap, a second search, twice as hard and on another potential, changed the easiest direction's value by 0.03 eV on average (2% of the mean value), and by over 0.1 eV in 4 of 32, and the other direction's by 0.02 eV on average (1% of the mean value), and by over 0.1 eV in 3 of 32. In tests, mostly of metals' grain boundaries, a new search in a cell of about twice the area changed the easiest direction's value by 0.15 eV on average (8% of the mean value), and by over 0.1 eV in 7 of 12, and the other direction's by 0.13 eV on average (6% of the mean value), and by over 0.1 eV in 3 of 11. One ordered boundary or interface at 0 K isn't a real one, which is more disordered and has many routes.", "lab_check": "This sort missed its lab check, of activation energies along wires' interfaces. Differences between liners or caps were off by 0.39 eV, or 128% of their measured size. Real liners and caps are often amorphous, and ours are crystals.", "clean_interface": {"method": "r²SCAN", "surface_cells_of_wire_and_partner": [16, 13], "angle_between_their_shortest_lattice_vectors_deg": 13.9, "wire_strain_percent": 0, "partner_principal_strains_percent": [0.3, 0.3], "wire_thickness_A": 12.3, "partner_thickness_A": 8.9, "wire_atoms_in_a_full_layer": 16, "wire_atoms_added_at_the_interface": 0, "wires_outer_layers": [{"atoms": 16, "spacing_from_the_partners_first_layer_A": 1.81}], "pairs_across_the_interface": {"Ru-N": {"shortest_A": 2.0, "within_2.6_A": {"pairs_per_nm2": 23.7, "mean_A": 2.21}}, "Ru-Ti": {"shortest_A": 2.84, "within_3.67_A": {"pairs_per_nm2": 36.5, "mean_A": 3.27}}}, "work_of_separation_J_m2": 2.63, "work_of_parting_one_layer_within_the_wire_J_m2": 5.77, "found_by": "learned potentials' searches over translations and the number of the wire's atoms, with the lowest forms relaxed in r²SCAN. The orientation and termination were chosen, and the interface was kept sharp."}, "in_the_perfect_crystal": [{"defect": "Ag on a site", "searched": {"PET-MAD": {"starts": 5, "forms": 1}, "r²SCAN": {"forms": 1}}, "forms": [{"form": "A", "Ag": {"neighbours_A": {"Ru": [2.69, 2.7, 2.7, 2.7, 2.7, 2.7, 2.74, 2.74, 2.74, 2.74, 2.74, 2.74]}, "next_atom_beyond_those_A": 3.77, "Voronoi_volume_A3": 14.2, "from_the_nearest_Ru_site_A": 0.0, "Bader_charge_e": -0.11}, "over_the_lowest_form_eV": {"r²SCAN": 0.0}}], "lowest_form_over_the_lowest_state_of_Ag_here_eV": {"r²SCAN": 0.0, "PBEsol": 0.0, "RPBE": 0.0}}, {"defect": "Ag in place of Ru, with one Ru vacancy", "searched": {"PET-MAD": {"starts": 40, "forms": 11, "paths": 35}, "r²SCAN": {"forms": 4, "paths": 3, "further_tops_looked_at": 1}}, "forms": [{"form": "A", "Ag": {"neighbours_A": {"Ru": [2.65, 2.66, 2.69, 2.69, 2.72, 2.74, 2.74, 2.76, 2.77, 2.78, 2.78]}, "next_atom_beyond_those_A": 3.7, "Voronoi_volume_A3": 15.6, "from_the_nearest_Ru_site_A": 0.11, "Bader_charge_e": -0.11}, "emptiest_Ru_site_before_it_was_emptied": {"neighbours_A": {"Ru": [2.64, 2.64, 2.64, 2.64, 2.64, 2.64, 2.7, 2.7, 2.7, 2.7, 2.7, 2.7]}, "next_atom_beyond_those_A": 3.78, "Voronoi_volume_A3": 13.5}, "nearest_atom_to_that_site_now_A": 2.54, "Ag_to_that_A": 2.54, "over_the_lowest_form_eV": {"r²SCAN": 0.0}}, {"form": "B", "Ag": {"neighbours_A": {"Ru": [2.67, 2.67, 2.69, 2.69, 2.7, 2.71, 2.73, 2.73, 2.77, 2.78, 2.86]}, "next_atom_beyond_those_A": 3.69, "Voronoi_volume_A3": 15.5, "from_the_nearest_Ru_site_A": 0.09, "Bader_charge_e": -0.12}, "emptiest_Ru_site_before_it_was_emptied": {"neighbours_A": {"Ru": [2.64, 2.64, 2.64, 2.64, 2.64, 2.64, 2.7, 2.7, 2.7, 2.7, 2.7, 2.7]}, "next_atom_beyond_those_A": 3.78, "Voronoi_volume_A3": 13.5}, "nearest_atom_to_that_site_now_A": 2.61, "Ag_to_that_A": 2.61, "over_the_lowest_form_eV": {"r²SCAN": 0.02}}, {"form": "C", "Ag": {"neighbours_A": {"Ru": [2.69, 2.69, 2.7, 2.7, 2.7, 2.7, 2.74, 2.74, 2.74, 2.74, 2.75, 2.75]}, "next_atom_beyond_those_A": 3.77, "Voronoi_volume_A3": 14.2, "from_the_nearest_Ru_site_A": 0.0, "Bader_charge_e": -0.11}, "emptiest_Ru_site_before_it_was_emptied": {"neighbours_A": {"Ru": [2.64, 2.64, 2.64, 2.64, 2.64, 2.64, 2.7, 2.7, 2.7, 2.7, 2.7, 2.7]}, "next_atom_beyond_those_A": 3.78, "Voronoi_volume_A3": 13.5}, "nearest_atom_to_that_site_now_A": 2.61, "Ag_to_that_A": 4.68, "over_the_lowest_form_eV": {"r²SCAN": 0.35}}], "lowest_form_over_the_lowest_state_of_Ag_here_eV": {"r²SCAN": 2.43, "PBEsol": 2.66, "RPBE": 2.28}, "main_hops": [{"hop": 1, "between_forms": ["B", "B"], "atoms_that_move_A": [["Ag", 2.52]], "Ag_at_the_top": {"neighbours_A": {"Ru": [2.46, 2.51, 2.51, 2.6, 2.87, 2.87, 2.88, 2.88]}, "next_atom_beyond_those_A": 3.48, "Voronoi_volume_A3": 17.5, "Bader_charge_e": -0.04}, "top_over_its_two_ends_eV": {"r²SCAN": [1.4, 1.4]}, "top_over_the_lowest_form_eV": {"r²SCAN": 1.42}}, {"hop": 2, "between_forms": ["B", "B"], "atoms_that_move_A": [["Ru", 2.76]], "Ru_at_the_top": {"neighbours_A": {"Ru": [2.35, 2.47, 2.47, 2.79, 2.8, 2.8, 2.8], "Ag": [2.6]}, "next_atom_beyond_those_A": 3.45, "Voronoi_volume_A3": 16.8, "Bader_charge_e": 0.1}, "top_over_its_two_ends_eV": {"r²SCAN": [2.23, 2.23]}, "top_over_the_lowest_form_eV": {"r²SCAN": 2.25}}, {"hop": 3, "between_forms": ["B", "C"], "atoms_that_move_A": [["Ru", 2.63]], "Ru_at_the_top": {"neighbours_A": {"Ru": [2.4, 2.44, 2.44, 2.54, 2.8, 2.8, 2.83, 2.83]}, "next_atom_beyond_those_A": 3.46, "Voronoi_volume_A3": 16.8, "Bader_charge_e": 0.08}, "top_over_its_two_ends_eV": {"r²SCAN": [2.34, 2.01]}, "top_over_the_lowest_form_eV": {"r²SCAN": 2.36}}], "lowest_route_in_any_direction": {"hops_in_a_repeat": 5, "repeat_A": 2.7, "highest_hop": 3, "migration_barrier_eV": {"r²SCAN": 2.36, "PBEsol": 2.45, "RPBE": 2.17}}}, {"defect": "Ag as an interstitial, or on a site beside an interstitial Ru atom", "not_calculated": "The learned potential put this defect's forms, and any routes that it found, over 1 eV above another's."}], "at_the_interface": [{"defect": "Ag on a site", "searched": {"PET-MAD": {"starts": 28, "forms": 12}, "r²SCAN": {"forms": 2}}, "forms": [{"form": "A", "Ag": {"height_A": -0.84, "neighbours_A": {"N": [2.38, 2.38]}, "next_atom_beyond_those_A": 2.68, "Voronoi_volume_A3": 13.6, "from_the_nearest_Ru_site_A": 0.09, "Bader_charge_e": 0.18}, "over_the_lowest_form_eV": {"r²SCAN": 0.0}}], "lowest_form_over_the_lowest_state_of_Ag_here_eV": {"r²SCAN": 0.0, "PBEsol": 0.0, "RPBE": 0.0}}, {"defect": "Ag in place of Ru, with one Ru vacancy", "searched": {"PET-MAD": {"starts": 288, "forms": 266, "paths": 303}, "r²SCAN": {"forms": 20, "paths": 17, "further_tops_looked_at": 11}}, "forms": [{"form": "A", "Ag": {"height_A": -0.83, "neighbours_A": {"N": [2.3, 2.37]}, "next_atom_beyond_those_A": 2.66, "Voronoi_volume_A3": 14.6, "from_the_nearest_Ru_site_A": 0.13, "Bader_charge_e": 0.19}, "emptiest_Ru_site_before_it_was_emptied": {"height_A": -0.82, "neighbours_A": {"N": [2.2, 2.25]}, "next_atom_beyond_those_A": 2.6, "Voronoi_volume_A3": 12.6}, "nearest_atom_to_that_site_now_A": 2.31, "Ag_to_that_A": 2.66, "over_the_lowest_form_eV": {"r²SCAN": 0.0}}, {"form": "B", "Ag": {"height_A": -0.83, "neighbours_A": {"N": [2.23, 2.52, 2.77], "Ru": [2.66, 2.71, 2.73, 2.75, 2.75, 2.83, 2.83, 2.89]}, "next_atom_beyond_those_A": 3.01, "Voronoi_volume_A3": 14.7, "from_the_nearest_Ru_site_A": 0.25, "Bader_charge_e": 0.19}, "emptiest_Ru_site_before_it_was_emptied": {"height_A": -0.82, "neighbours_A": {"N": [2.2, 2.25]}, "next_atom_beyond_those_A": 2.6, "Voronoi_volume_A3": 12.6}, "nearest_atom_to_that_site_now_A": 2.26, "Ag_to_that_A": 2.54, "over_the_lowest_form_eV": {"r²SCAN": 0.05}}, {"form": "C", "Ag": {"height_A": -0.83, "neighbours_A": {"N": [2.21, 2.48, 2.94], "Ru": [2.67, 2.67, 2.68, 2.71, 2.75, 2.8, 2.82, 2.94], "Ti": [2.84]}, "next_atom_beyond_those_A": 3.33, "Voronoi_volume_A3": 14.5, "from_the_nearest_Ru_site_A": 0.18, "Bader_charge_e": 0.19}, "emptiest_Ru_site_before_it_was_emptied": {"height_A": -0.82, "neighbours_A": {"N": [2.2, 2.25]}, "next_atom_beyond_those_A": 2.6, "Voronoi_volume_A3": 12.6}, "nearest_atom_to_that_site_now_A": 2.28, "Ag_to_that_A": 2.62, "over_the_lowest_form_eV": {"r²SCAN": 0.08}}, {"form": "D", "Ag": {"height_A": -0.81, "neighbours_A": {"N": [2.38, 2.44, 2.49], "Ru": [2.68, 2.68, 2.69, 2.7, 2.74, 2.81, 2.84, 2.86], "Ti": [2.78]}, "next_atom_beyond_those_A": 3.68, "Voronoi_volume_A3": 14.3, "from_the_nearest_Ru_site_A": 0.12, "Bader_charge_e": 0.22}, "emptiest_Ru_site_before_it_was_emptied": {"height_A": -0.91, "neighbours_A": {"N": [2.09]}, "next_atom_beyond_those_A": 2.56, "Voronoi_volume_A3": 12.6}, "nearest_atom_to_that_site_now_A": 2.11, "Ag_to_that_A": 2.65, "over_the_lowest_form_eV": {"r²SCAN": 0.56}}, {"form": "E", "Ag": {"height_A": -0.84, "neighbours_A": {"N": [2.14]}, "next_atom_beyond_those_A": 2.69, "Voronoi_volume_A3": 14.5, "from_the_nearest_Ru_site_A": 0.21, "Bader_charge_e": 0.16}, "emptiest_Ru_site_before_it_was_emptied": {"height_A": -0.91, "neighbours_A": {"N": [2.09]}, "next_atom_beyond_those_A": 2.56, "Voronoi_volume_A3": 12.6}, "nearest_atom_to_that_site_now_A": 2.13, "Ag_to_that_A": 2.6, "over_the_lowest_form_eV": {"r²SCAN": 0.65}}, {"form": "F", "Ag": {"height_A": -0.84, "neighbours_A": {"N": [2.21, 2.47], "Ru": [2.66, 2.69, 2.7, 2.7, 2.73, 2.73, 2.8], "Ti": [2.86]}, "next_atom_beyond_those_A": 2.95, "Voronoi_volume_A3": 14.5, "from_the_nearest_Ru_site_A": 0.13, "Bader_charge_e": 0.18}, "emptiest_Ru_site_before_it_was_emptied": {"height_A": -0.93, "neighbours_A": {"N": [2.03]}, "next_atom_beyond_those_A": 2.54, "Voronoi_volume_A3": 12.9}, "nearest_atom_to_that_site_now_A": 1.98, "Ag_to_that_A": 2.86, "over_the_lowest_form_eV": {"r²SCAN": 0.69}}, {"form": "G", "Ag": {"height_A": -0.81, "neighbours_A": {"N": [2.4, 2.41, 2.51], "Ru": [2.69, 2.7, 2.7, 2.71, 2.71, 2.74, 2.78, 2.81, 2.81], "Ti": [2.78]}, "next_atom_beyond_those_A": 3.74, "Voronoi_volume_A3": 13.2, "from_the_nearest_Ru_site_A": 0.1, "Bader_charge_e": 0.21}, "emptiest_Ru_site_before_it_was_emptied": {"height_A": -0.95, "neighbours_A": {"N": [2.0]}, "next_atom_beyond_those_A": 2.55, "Voronoi_volume_A3": 12.8}, "nearest_atom_to_that_site_now_A": 1.99, "Ag_to_that_A": 4.7, "over_the_lowest_form_eV": {"r²SCAN": 1.53}}], "lowest_form_over_the_lowest_state_of_Ag_here_eV": {"r²SCAN": 0.61, "PBEsol": 0.93, "RPBE": 0.49}, "main_hops": [{"hop": 1, "between_forms": ["E", "F"], "atoms_that_move_A": [["Ag", 2.68]], "Ag_at_the_top": {"height_A": -0.85, "neighbours_A": {"N": [2.11, 2.76], "Ru": [2.48, 2.53, 2.65]}, "next_atom_beyond_those_A": 2.94, "Voronoi_volume_A3": 16.8, "Bader_charge_e": 0.22}, "top_over_its_two_ends_eV": {"r²SCAN": [1.01, 0.97]}, "top_over_the_lowest_form_eV": {"r²SCAN": 1.66}}, {"hop": 2, "between_forms": ["one that isn't listed", "one that isn't listed"], "atoms_that_move_A": [["Ru", 1.71]], "Ru_at_the_top": {"height_A": -0.44, "neighbours_A": {"N": [1.95, 2.21]}, "next_atom_beyond_those_A": 2.45, "Voronoi_volume_A3": 14.3, "Bader_charge_e": 0.53}, "top_over_the_lowest_form_eV": {"r²SCAN": 2.46}}, {"hop": 3, "between_forms": ["G", "D"], "atoms_that_move_A": [["Ru", 2.55]], "Ru_at_the_top": {"height_A": -0.75, "neighbours_A": {"N": [1.97, 2.65], "Ru": [2.36, 2.47]}, "next_atom_beyond_those_A": 2.72, "Voronoi_volume_A3": 15.0, "Bader_charge_e": 0.45, "moment_muB": 0.93}, "top_over_its_two_ends_eV": {"r²SCAN": [0.95, 1.92]}, "top_over_the_lowest_form_eV": {"r²SCAN": 2.48}}], "lowest_route_along_[2-1-10]": {"hops_in_a_repeat": 21, "repeat_A": {"[2-1-10]": 5.41, "[01-10]": 9.37}, "highest_hop": 3, "migration_barrier_eV": {"r²SCAN": 2.48, "PBEsol": 2.54, "RPBE": 2.37}}, "lowest_route_along_[01-10]": {"hops_in_a_repeat": 21, "repeat_A": {"[2-1-10]": 5.41, "[01-10]": 9.37}, "highest_hop": 3, "migration_barrier_eV": {"r²SCAN": 2.48, "PBEsol": 2.54, "RPBE": 2.37}}}, {"defect": "Ag as an interstitial, or on a site beside an interstitial Ru atom", "not_calculated": "The learned potential put this defect's forms, and any routes that it found, over 1 eV above another's."}], "result": {"in the perfect crystal": {"carried_in_r²SCAN_by": "Ag in place of Ru, with one Ru vacancy", "activation_energy_eV": {"r²SCAN": 4.79, "PBEsol": 5.11, "RPBE": 4.45}}, "along [2-1-10]": {"carried_in_r²SCAN_by": "Ag in place of Ru, with one Ru vacancy", "activation_energy_eV": {"r²SCAN": 3.09, "PBEsol": 3.47, "RPBE": 2.85}}, "along [01-10]": {"carried_in_r²SCAN_by": "Ag in place of Ru, with one Ru vacancy", "activation_energy_eV": {"r²SCAN": 3.09, "PBEsol": 3.47, "RPBE": 2.85}}, "easiest_top_over_the_lowest_state_in_the_perfect_crystal_eV": {"r²SCAN": 2.2, "PBEsol": 2.72, "RPBE": 2.04}, "easiest_direction_less_the_perfect_crystal_eV": {"r²SCAN": -1.7, "PBEsol": -1.64, "RPBE": -1.59}, "with_the_segregation_energy_counted": {"about": "That difference plus the segregation energy is the change in the activation energy of the flux of Ag, while it's dilute and in equilibrium with the perfect crystal. A strongly bound one soon fills its sites, and then gains less.", "easiest_direction_less_the_perfect_crystal_eV": {"r²SCAN": -2.59, "PBEsol": -2.39, "RPBE": -2.41}, "agreement": "The methods agree on the sign. In r²SCAN, PBEsol and RPBE that flux has a lower activation energy along the interface. They span 0.20 eV, or 8% of the largest."}, "log10_rates": {"about": "The common logarithm of (kT/h) exp(−E/kT), per second, with that activation energy as E. The prefactor is assumed, and entropies and correlation are left out, so it may be off by a few powers of ten.", "at_100_C": {"easiest direction": {"r²SCAN": -28.8, "PBEsol": -34.0, "RPBE": -25.6, "spread": 8.4}, "perfect crystal": {"r²SCAN": -51.8, "PBEsol": -56.1, "RPBE": -47.2, "spread": 8.9}}, "at_400_C": {"easiest direction": {"r²SCAN": -10.0, "PBEsol": -12.8, "RPBE": -8.2, "spread": 4.6}, "perfect crystal": {"r²SCAN": -22.7, "PBEsol": -25.1, "RPBE": -20.2, "spread": 4.9}}}}, "structures": {"of": "Ag in place of Ru, with one Ru vacancy, at the interface, relaxed in r²SCAN", "cell_A": [[10.8172, 0.0, 0.0], [-5.4086, 9.368, 0.0], [0.0, 0.0, 21.232]], "interface_at_z_A": 10.62, "symbols": "Ti Ti Ti Ti Ti Ti Ti Ti Ti Ti Ti Ti Ti N N N N N N N N N N N N N Ru Ru Ru Ru Ru Ru Ru Ru Ru Ru Ru Ru Ru Ru Ru Ru N N N N N N N N N N N N N Ti Ti Ti Ti Ti Ti Ti Ti Ti Ti Ti Ti Ti N N N N N N N N N N N N N Ti Ti Ti Ti Ti Ti Ti Ti Ti Ti Ti Ti Ti N N N N N N N N N N N N N Ru Ru Ru Ru Ru Ru Ru Ru Ru Ru Ru Ru Ru Ru Ru Ru Ru Ru Ru Ru Ru Ru Ru Ru Ru Ru Ru Ru Ru Ru Ru Ru Ru Ru Ru Ru Ru Ru Ru Ru Ru Ru Ru Ru Ru Ru Ru Ru Ru Ru Ru Ru Ru Ru Ru Ru Ru Ru Ru Ru Ru Ru Ru Ru Ru Ru Ru Ru Ru Ru Ru Ru Ru Ru Ru Ru Ru Ru Ag", "lowest_form_A": [[7.05, 2.64, 17.57], [9.14, 0.45, 17.53], [-0.86, 3.33, 17.61], [5.87, 7.68, 17.61], [1.25, 1.21, 17.66], [2.05, 4.12, 17.53], [-2.89, 5.52, 17.57], [-2.04, 8.42, 17.53], [4.15, 1.97, 17.61], [5.0, 4.84, 17.57], [-0.01, 6.27, 17.53], [0.85, 9.13, 17.53], [2.9, 6.96, 17.53], [8.69, 2.13, 18.5], [5.36, 9.35, 18.65], [0.83, 2.95, 18.65], [-3.27, 7.19, 18.5], [2.96, 0.7, 18.65], [3.74, 3.67, 18.5], [-1.24, 5.04, 18.5], [-0.4, 7.94, 18.65], [5.81, 1.44, 18.5], [6.66, 4.33, 18.43], [1.65, 5.78, 18.65], [2.5, 8.64, 18.65], [4.58, 6.51, 18.5], [-4.25, 8.99, 20.37], [-0.08, 2.08, 20.37], [-1.44, 4.42, 20.41], [-2.9, 6.71, 20.42], [-1.46, 8.97, 20.31], [2.67, 1.92, 20.37], [1.29, 4.35, 20.31], [-0.12, 6.71, 20.39], [1.29, 9.0, 20.39], [5.38, 1.93, 20.41], [3.97, 4.24, 20.42], [2.57, 6.64, 20.39], [3.92, 9.04, 20.31], [8.09, 2.05, 20.42], [6.66, 4.33, 20.43], [5.22, 6.63, 20.41], [-3.34, 7.27, 11.57], [-1.23, 5.1, 11.48], [-0.39, 7.98, 11.45], [0.87, 2.93, 11.63], [1.66, 5.83, 11.47], [2.48, 8.68, 11.52], [2.92, 0.73, 11.61], [3.74, 3.68, 11.47], [4.55, 6.56, 11.5], [10.8, 0.06, 11.64], [5.82, 1.42, 11.53], [6.73, 4.4, 11.49], [8.76, 2.2, 11.58], [6.2, 6.05, 12.44], [8.34, 3.9, 12.52], [-1.67, 6.79, 12.54], [-0.4, 1.75, 12.52], [0.43, 4.63, 12.54], [1.25, 7.47, 12.59], [-3.77, 8.94, 12.52], [2.53, 2.42, 12.5], [3.34, 5.31, 12.53], [4.13, 8.21, 12.54], [4.6, 0.26, 12.58], [5.44, 3.17, 12.46], [7.5, 1.0, 12.54], [-2.9, 5.56, 13.83], [-0.82, 3.39, 13.86], [-0.0, 6.27, 13.83], [1.25, 1.24, 13.89], [2.08, 4.12, 13.84], [2.92, 7.0, 13.83], [-2.08, 8.44, 13.86], [4.17, 1.97, 13.84], [5.0, 4.84, 13.8], [5.83, 7.71, 13.86], [0.83, 9.16, 13.84], [7.07, 2.68, 13.83], [9.15, 0.51, 13.87], [6.66, 4.36, 15.0], [8.74, 2.18, 15.05], [-1.21, 5.07, 15.04], [5.41, 9.39, 15.08], [0.84, 2.91, 15.07], [1.67, 5.81, 15.04], [-3.32, 7.23, 15.04], [2.92, 0.74, 15.07], [3.74, 3.63, 15.04], [4.57, 6.53, 15.03], [-0.4, 7.93, 15.04], [5.81, 1.45, 15.04], [2.47, 8.67, 15.05], [8.33, 3.86, 16.21], [-0.4, 1.7, 16.29], [0.42, 4.58, 16.26], [-3.75, 8.92, 16.29], [2.5, 2.41, 16.28], [3.33, 5.3, 16.24], [-1.66, 6.75, 16.24], [4.58, 0.26, 16.26], [5.41, 3.14, 16.21], [6.24, 6.03, 16.21], [1.25, 7.46, 16.27], [7.49, 0.98, 16.24], [4.16, 8.19, 16.26], [-0.11, 0.43, 1.21], [-1.44, 2.77, 1.24], [-2.82, 5.1, 1.25], [-4.18, 7.45, 1.24], [2.59, 0.41, 1.21], [1.26, 2.76, 1.21], [-0.09, 5.1, 1.23], [-1.46, 7.44, 1.22], [5.29, 0.41, 1.22], [3.95, 2.74, 1.24], [2.6, 5.1, 1.21], [1.25, 7.44, 1.21], [8.01, 0.42, 1.21], [6.66, 2.76, 1.25], [5.3, 5.09, 1.25], [3.94, 7.46, 1.22], [3.95, 8.99, 3.34], [8.01, 1.97, 3.36], [6.65, 4.31, 3.37], [5.29, 6.64, 3.35], [-4.17, 8.99, 3.35], [-0.1, 1.97, 3.35], [-1.46, 4.32, 3.36], [-2.82, 6.65, 3.37], [-1.46, 8.98, 3.34], [2.6, 1.96, 3.36], [1.25, 4.31, 3.34], [-0.11, 6.65, 3.34], [1.25, 8.99, 3.35], [5.31, 1.96, 3.37], [3.95, 4.3, 3.37], [2.6, 6.64, 3.36], [8.01, 0.38, 5.5], [6.65, 2.73, 5.51], [5.3, 5.08, 5.51], [3.95, 7.41, 5.51], [-0.1, 0.38, 5.5], [-1.46, 2.73, 5.5], [-2.8, 5.08, 5.51], [-4.16, 7.42, 5.5], [2.6, 0.4, 5.49], [1.23, 2.73, 5.5], [-0.12, 5.07, 5.53], [-1.46, 7.42, 5.52], [5.3, 0.38, 5.51], [3.94, 2.74, 5.5], [2.6, 5.07, 5.51], [1.25, 7.42, 5.53], [3.96, 8.96, 7.6], [8.0, 1.93, 7.61], [6.64, 4.33, 7.58], [5.3, 6.59, 7.63], [-4.16, 8.96, 7.6], [-0.11, 1.93, 7.6], [-1.49, 4.28, 7.67], [-2.82, 6.6, 7.65], [-1.45, 8.97, 7.62], [2.58, 1.94, 7.6], [1.25, 4.28, 7.62], [-0.09, 6.62, 7.64], [1.24, 8.97, 7.67], [5.29, 1.94, 7.61], [3.99, 4.28, 7.64], [2.61, 6.61, 7.67], [8.06, 0.22, 9.7], [4.02, 7.34, 9.7], [-0.08, 0.32, 9.66], [-1.48, 2.61, 9.68], [-2.71, 5.1, 9.86], [-4.06, 7.43, 9.7], [2.62, 0.43, 9.64], [1.17, 2.72, 9.65], [-0.14, 5.04, 9.69], [-1.4, 7.44, 9.67], [5.29, 0.36, 9.78], [3.83, 2.75, 9.71], [2.52, 5.07, 9.72], [1.25, 7.37, 9.73], [6.55, 2.85, 9.79]], "top_of_the_easiest_route_A": [[7.05, 2.64, 17.57], [9.14, 0.45, 17.53], [-0.86, 3.33, 17.61], [5.87, 7.68, 17.61], [1.25, 1.21, 17.66], [2.05, 4.12, 17.53], [-2.89, 5.52, 17.57], [-2.04, 8.42, 17.53], [4.15, 1.97, 17.61], [5.0, 4.84, 17.57], [-0.01, 6.27, 17.53], [0.85, 9.13, 17.53], [2.9, 6.96, 17.53], [8.69, 2.13, 18.5], [5.36, 9.35, 18.65], [0.83, 2.95, 18.65], [-3.27, 7.19, 18.5], [2.96, 0.7, 18.65], [3.74, 3.67, 18.5], [-1.24, 5.04, 18.5], [-0.4, 7.94, 18.65], [5.81, 1.44, 18.5], [6.66, 4.33, 18.43], [1.65, 5.78, 18.65], [2.5, 8.64, 18.65], [4.58, 6.51, 18.5], [-4.25, 8.99, 20.37], [-0.08, 2.08, 20.37], [-1.44, 4.42, 20.41], [-2.9, 6.71, 20.42], [-1.46, 8.97, 20.31], [2.67, 1.92, 20.37], [1.29, 4.35, 20.31], [-0.12, 6.71, 20.39], [1.29, 9.0, 20.39], [5.38, 1.93, 20.41], [3.97, 4.24, 20.42], [2.57, 6.64, 20.39], [3.92, 9.04, 20.31], [8.09, 2.05, 20.42], [6.66, 4.33, 20.43], [5.22, 6.63, 20.41], [-3.32, 7.23, 11.62], [-1.22, 5.08, 11.49], [-0.42, 7.92, 11.51], [0.86, 2.87, 11.62], [1.7, 5.76, 11.49], [2.52, 8.68, 11.51], [2.9, 0.67, 11.63], [3.75, 3.55, 11.58], [4.6, 6.51, 11.47], [10.8, 0.02, 11.6], [5.86, 1.41, 11.49], [6.66, 4.31, 11.34], [8.78, 2.1, 11.53], [6.24, 5.97, 12.48], [8.37, 3.84, 12.46], [-1.65, 6.74, 12.55], [-0.4, 1.68, 12.54], [0.46, 4.57, 12.52], [1.28, 7.45, 12.58], [-3.79, 8.88, 12.55], [2.52, 2.37, 12.51], [3.36, 5.28, 12.48], [4.15, 8.13, 12.54], [4.59, 0.21, 12.54], [5.44, 3.06, 12.51], [7.53, 0.94, 12.56], [-2.9, 5.5, 13.82], [-0.83, 3.36, 13.84], [0.02, 6.24, 13.83], [1.25, 1.2, 13.9], [2.09, 4.08, 13.85], [2.93, 6.95, 13.83], [-2.07, 8.41, 13.87], [4.17, 1.92, 13.85], [5.01, 4.8, 13.81], [5.83, 7.67, 13.86], [0.84, 9.12, 13.83], [7.08, 2.65, 13.82], [9.16, 0.47, 13.87], [6.67, 4.32, 15.0], [8.74, 2.16, 15.04], [-1.22, 5.04, 15.03], [5.41, 9.37, 15.09], [0.83, 2.88, 15.07], [1.67, 5.78, 15.04], [-3.32, 7.21, 15.05], [2.92, 0.72, 15.07], [3.75, 3.61, 15.04], [4.57, 6.5, 15.04], [-0.39, 7.91, 15.05], [5.82, 1.42, 15.04], [2.48, 8.64, 15.05], [8.33, 3.84, 16.21], [-0.4, 1.69, 16.29], [0.42, 4.57, 16.25], [-3.74, 8.9, 16.29], [2.49, 2.4, 16.28], [3.33, 5.28, 16.24], [-1.66, 6.73, 16.24], [4.58, 0.24, 16.26], [5.41, 3.12, 16.21], [6.25, 6.01, 16.21], [1.25, 7.45, 16.26], [7.5, 0.96, 16.24], [4.16, 8.17, 16.26], [-0.11, 0.44, 1.22], [-1.44, 2.78, 1.24], [-2.82, 5.12, 1.25], [-4.18, 7.47, 1.24], [2.59, 0.42, 1.21], [1.26, 2.77, 1.21], [-0.09, 5.11, 1.22], [-1.46, 7.46, 1.21], [5.29, 0.42, 1.22], [3.94, 2.76, 1.24], [2.6, 5.11, 1.21], [1.25, 7.46, 1.21], [8.01, 0.44, 1.2], [6.66, 2.78, 1.25], [5.3, 5.11, 1.25], [3.95, 7.48, 1.23], [3.94, 9.03, 3.36], [8.01, 2.01, 3.35], [6.65, 4.34, 3.36], [5.29, 6.68, 3.38], [-4.18, 9.02, 3.38], [-0.11, 2.0, 3.36], [-1.46, 4.35, 3.35], [-2.82, 6.68, 3.35], [-1.47, 9.02, 3.35], [2.59, 1.99, 3.37], [1.25, 4.34, 3.35], [-0.11, 6.69, 3.34], [1.24, 9.02, 3.34], [5.3, 2.0, 3.36], [3.95, 4.33, 3.37], [2.6, 6.68, 3.34], [7.98, 0.46, 5.47], [6.64, 2.8, 5.5], [5.3, 5.15, 5.52], [3.95, 7.48, 5.53], [-0.13, 0.43, 5.53], [-1.46, 2.77, 5.5], [-2.82, 5.12, 5.49], [-4.16, 7.47, 5.51], [2.58, 0.44, 5.51], [1.23, 2.78, 5.5], [-0.12, 5.12, 5.5], [-1.46, 7.47, 5.5], [5.28, 0.45, 5.51], [3.93, 2.79, 5.51], [2.59, 5.12, 5.5], [1.24, 7.48, 5.52], [3.92, 9.04, 7.64], [7.98, 2.03, 7.62], [6.63, 4.37, 7.66], [5.28, 6.73, 7.68], [-4.2, 9.03, 7.66], [-0.12, 1.96, 7.63], [-1.47, 4.34, 7.61], [-2.77, 6.64, 7.6], [-1.47, 9.02, 7.61], [2.58, 2.0, 7.62], [1.23, 4.35, 7.59], [-0.09, 6.7, 7.6], [1.24, 9.05, 7.61], [5.29, 2.02, 7.63], [3.96, 4.38, 7.63], [2.62, 6.65, 7.56], [7.94, 0.53, 9.76], [6.55, 2.82, 9.76], [5.2, 5.31, 9.84], [4.92, 8.59, 9.86], [-1.5, 2.72, 9.67], [-2.76, 5.04, 9.73], [-3.87, 7.39, 9.71], [2.63, 0.49, 9.68], [1.18, 2.81, 9.65], [-0.19, 5.06, 9.68], [-1.35, 7.51, 9.71], [5.26, 0.55, 9.68], [3.89, 2.89, 9.66], [2.52, 5.05, 9.71], [1.4, 7.48, 9.8]]}, "run_times": ["search for forms and paths on the learned potential PET-MAD, 17 runs (95 to 187 atoms): 2 to 2,377 s each on 8 vCPUs (AMD EPYC, Intel Xeon).", "search for forms and paths on the learned potential PET-MAD, 2 runs (186 to 188 atoms): 4,492 to 9,200 s each on 16 vCPUs (AMD EPYC).", "force constants on the learned potential PET-MAD, from which DFT's optimiser starts, 10 runs (186 to 187 atoms): 94 to 454 s each on 8 vCPUs (AMD EPYC, Intel Xeon).", "r²SCAN relaxations of forms, paths and saddles in the DFT code, 15 runs (186 to 187 atoms): 13 to 206 s each on one H100.", "r²SCAN single point, with a search for lower electronic states, in the DFT code, 11 runs (186 to 187 atoms): 48 to 70 s each on one H100.", "PBEsol stresses of the perfect crystal, for its lattice, in the DFT code (2 atoms): 13 s on 16 vCPUs (AMD EPYC).", "PBEsol single point, with a search for lower electronic states, in the DFT code, 5 runs (186 to 187 atoms): 31 to 35 s each on one H100.", "RPBE stresses of the perfect crystal, for its lattice, in the DFT code (2 atoms): 13 s on 16 vCPUs (AMD EPYC).", "RPBE single point, with a search for lower electronic states, in the DFT code, 5 runs (186 to 187 atoms): 31 to 41 s each on one H100.", "r²SCAN single point, with a search for lower electronic states, in the DFT code (187 atoms): 47 s on one H200.", "PBEsol single point, with a search for lower electronic states, in the DFT code (187 atoms): 29 s on one H200.", "RPBE single point, with a search for lower electronic states, in the DFT code (187 atoms): 29 s on one H200.", "r²SCAN relaxations of forms, paths and saddles in the DFT code, 7 runs (95 to 96 atoms): 205 to 790 s each on 8 vCPUs (AMD EPYC 9755).", "r²SCAN single point, with a search for lower electronic states, in the DFT code, 8 runs (95 to 96 atoms): 584 to 2,153 s each on 8 vCPUs (AMD EPYC, AMD EPYC 9755, Intel Xeon).", "PBEsol single point, with a search for lower electronic states, in the DFT code, 5 runs (95 to 96 atoms): 355 to 588 s each on 8 vCPUs (AMD EPYC, AMD EPYC 9755, Intel Xeon).", "RPBE single point, with a search for lower electronic states, in the DFT code, 5 runs (95 to 96 atoms): 338 to 776 s each on 8 vCPUs (AMD EPYC, Intel Xeon)."]}